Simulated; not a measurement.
{"formula": "Ba2Ca2Mg15", "space_group": "R-3m", "property": "plasma frequency and Fermi velocity", "method": {"name": "r²SCAN", "program": "The DFT code and BoltzTraP2 26.3.1", "known_error": "In our tests on 28 metals, its plasma frequencies missed the measured ones by 13% in the median and were mostly too high, most of all in the magnets Fe and FeSn, at 1.7 and 2.6 times the measured."}, "notes": ["BoltzTraP2 interpolated the bands from 2891 irreducible k-points. The sums over the Fermi surface are at 300 K, without spin–orbit coupling. The plasma frequency is Drude's, unscreened. All electrons are taken to have one mean free path λ, which isn't calculated. Correlations that make electrons heavier are left out."], "values": {"plasma_frequency_eV": 3.62, "rms_fermi_velocity_1e5_m_per_s": 5.21, "resistivity_times_mean_free_path_1e-16_ohm_m2": 21.2, "lowest_plasma_frequency_eV": 3.49, "highest_plasma_frequency_eV": 3.86, "resistivity_times_mean_free_path_along_best_axis_1e-16_ohm_m2": 18.7, "resistivity_times_mean_free_path_along_worst_axis_1e-16_ohm_m2": 22.7}, "structure": {"cell": {"a": 10.94, "c": 15.622}, "sites": [["Ba", "6c", 0, 0, 0.3437], ["Ca", "6c", 0, 0, 0.1039], ["Mg", "9d", 0.5, 0, 0.5], ["Mg", "18f", 0.2979, 0, 0], ["Mg", "18h", 0.1637, 0.8363, 0.4866]], "relaxed_in": "r²SCAN", "starting_structure": "a calculated one from the Alexandria database"}, "ground_state": {"method": "r²SCAN", "program": "dft", "energy_above_hull_meV_per_atom": 35, "magnetic_order": "none"}, "notes_on_the_results": {"notes": ["The plasma frequency is 3.49 eV in the ab plane and 3.86 along c, with a root mean square of 3.62. On their own k-mesh, these sums have 0.52 states per eV and atom at the Fermi level.", "The resistivity times λ is 22.7 × 10⁻¹⁶ Ω m² in the ab plane and 18.7 along c, with a harmonic mean of 21.2."]}, "run_times": {"this_property": ["r²SCAN single point with band energies, 12 runs (19 atoms, 108 k-points): from 18 s (bands at 58 k-points) to 3.6 min (bands at 1,446 k-points) on 16 vCPUs, summing to 14 min.", "BoltzTraP2, band interpolation and Boltzmann transport, 6 runs (19 atoms): from 2 s (10 bands, 26 irreducible k-points) to 53 s (13 bands, 2,891 irreducible k-points) on 4 vCPUs (Intel Xeon), summing to 72 s.", "Together these used 3.7 vCPU-hours."]}}